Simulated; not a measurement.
{"formula": "CoB", "space_group": "I4_1/amd", "property": "magnetic ground state among collinear orders", "method": {"name": "r²SCAN", "program": "dft", "known_error": "On metals of V to Ni other than oxides and halides in our tests, it told rightly whether a magnet has a net moment or is an antiferromagnet in 82 of 96, made strong magnets' net moments 14% too large on average, and gave moments to 13 of 22 that have no magnetic order. Its competing phases and elements may have used any of our builds. Put on one zero, their energies agreed within 0.13 meV per atom in nine of ten, but about one magnetic run in fifty ended in another state."}, "notes": ["The moments are spins alone, and a site's is that within a sphere whose radius is about 0.4 of its atom's shortest bond.", "Moments that are too large can reverse the polarisation's sign, as they do in iron.", "r²SCAN puts the magnetic metals Cr, Fe and Co too low in energy beside many of their compounds, so one that has been made can seem unstable, most of all where that element is among its competing phases.", "In our tests r²SCAN made most magnetic metals' net moments too large, a few by over half. A weak moment can be several times too large, and even a large one may not be real."], "caution": "Some of these results are doubtful; see the notes after them.", "values": {"magnetic_order": "ferromagnetic", "kind_of_order_is_decided_in_this_method": false, "net_moment_μB_per_formula_unit": 0.31, "magnetisation_T": 0.23, "site_moments_μB": {"Co": 0.34}, "spin_polarisation_at_fermi_level_percent": -26, "list_of_orders": [{"order": "parallel spins", "energy_meV_per_magnetic_atom": 0}, {"order": "spins opposed in half of the Co–Co pairs at 2.93 Å (0.5 μB on only half of the Co)", "energy_meV_per_magnetic_atom": 2.2}, {"order": "spins opposed in all of the Co–Co pairs at 2.60 Å and none at 2.93 Å", "energy_meV_per_magnetic_atom": 6.5}, {"order": "no moments", "energy_meV_per_magnetic_atom": 12.5}]}, "structure": {"origin_choice": 2, "cell": {"a": 2.933, "c": 14.265}, "sites": [["Co", "8e", 0, 0.25, 0.0698], ["B", "8e", 0, 0.25, 0.2135]], "relaxed_in": "r²SCAN", "starting_structure": "a guess, made by putting other elements into another crystal's structure, and relaxing or resizing it with learned potentials"}, "ground_state": {"method": "r²SCAN", "program": "dft", "energy_above_hull_meV_per_atom": 36}, "notes_on_the_results": {"notes": ["By their coarse meshes of k-points, the list's energies can be several meV off.", "The polarisation is averaged over about 0.1 eV, and is negative since it favours the minority spin.", "The crystal lies 36 meV per atom above another structure of this formula, a measured one (COD 9008945) in space group Pnma.", "The magnetic order is undecided, since the lowest states are too close to rank with confidence. One of them has opposed spins and no net moment, and the values are for another. DFT often gives a metal weak moments that the real one lacks, so this one's may not be real.", "This is the lowest state found from nine collinear starts. The list's distances and energies, per Co, are from rougher runs with fewer k-points, on the structure relaxed from parallel spins. With the two compared states relaxed and with the full k-points, the best other state lies 1.8 meV per Co higher."]}}